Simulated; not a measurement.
{"formula": "CeRhAl", "space_group": "Pnma", "property": "plasma frequency and Fermi velocity", "method": {"name": "r²SCAN", "program": "The DFT code and BoltzTraP2 26.3.1", "known_error": "In our tests on 28 metals, its plasma frequencies missed the measured ones by 13% in the median and were mostly too high, most of all in the magnets Fe and FeSn, at 1.7 and 2.6 times the measured."}, "notes": ["BoltzTraP2 interpolated the bands from 1440 irreducible k-points. The sums over the Fermi surface are at 300 K, without spin–orbit coupling. The plasma frequency is Drude's, unscreened. All electrons are taken to have one mean free path λ, which isn't calculated. Correlations that make electrons heavier are left out.", "These are the figures of the magnetic order that is given, and can change much with that order.", "Where Ce's 4f states lie at the Fermi level, their correlation can make the real velocity and plasma frequency far lower.", "The remaining notes are on the crystal's structure and ground state.", "r²SCAN leaves the 4f electron of trivalent Ce at the Fermi level, which can make an insulator a metal. A partly filled 4f shell has several states in r²SCAN, and a calculation can end in one that is up to 0.1 eV per atom above the lowest.", "r²SCAN can give a metal moments that are too large, or that the real one lacks, and can choose the wrong order."], "caution": "The crystal's structure or ground state is in some doubt; see the notes after the results.", "structure": {"cell": {"a": 7.108, "b": 4.236, "c": 15.767}, "sites": [["Ce", "4c", 0.026, 0.25, 0.2201], ["Ce", "4c", 0.1536, 0.25, 0.4403], ["Rh", "4c", 0.2114, 0.25, 0.0777], ["Rh", "4c", 0.2664, 0.25, 0.8174], ["Al", "4c", 0.0069, 0.25, 0.9392], ["Al", "4c", 0.1481, 0.25, 0.6499]], "relaxed_in": "r²SCAN", "starting_structure": "a calculated one from the Materials Project"}, "values": {"plasma_frequency_eV": 1.88, "rms_fermi_velocity_1e5_m_per_s": 1.54, "resistivity_times_mean_free_path_1e-16_ohm_m2": 25.3, "lowest_plasma_frequency_eV": 1.38, "highest_plasma_frequency_eV": 2.52, "resistivity_times_mean_free_path_along_best_axis_1e-16_ohm_m2": 15.1, "resistivity_times_mean_free_path_along_worst_axis_1e-16_ohm_m2": 42.7, "spin_polarisation_of_current_percent": -32}, "ground_state": {"method": "r²SCAN", "program": "dft", "energy_above_hull_meV_per_atom": 0, "magnetic_order": "ferromagnetic", "kind_of_order_is_decided_in_this_method": false}, "notes_on_the_results": {"notes": ["The plasma frequency is 2.52 eV along b, 1.54 along a and 1.38 along c, with a root mean square of 1.88.", "The resistivity times λ is 15.1 × 10⁻¹⁶ Ω m² along b, 34.4 along a and 42.7 along c, with a harmonic mean of 25.3.", "The mean plasma frequency is 1.09 eV for the majority spin and 1.53 eV for the minority spin, which add in squares. In these sums the two spins have 0.79 and 0.34 states per eV and atom, with root-mean-square velocities of 1.07 and 2.28 × 10⁵ m/s. With one relaxation time, the current's spin polarisation is 32%, in favour of the minority spin.", "The remaining notes are on the crystal's structure and ground state.", "The magnetic order is undecided, since the lowest states are too close to rank with confidence."]}, "run_times": {"this_property": ["r²SCAN single point with band energies, 19 runs (24 atoms, 216 k-points, spin-polarised): from 86 s (bands at 42 k-points) to 3.0 min (bands at 160 k-points) on 16 vCPUs (AMD EPYC), summing to 45 min.", "BoltzTraP2, band interpolation and Boltzmann transport, 5 runs (24 atoms): from 5 s (42 bands, 42 irreducible k-points) to 19 s (42 bands, 1,440 irreducible k-points) on 4 vCPUs (AMD EPYC), summing to 46 s.", "Together these used 12 vCPU-hours."]}}